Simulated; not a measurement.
{"formula": "SrAgPuS3", "space_group": "Cmcm", "property": "refractive index and optical absorption", "method": {"name": "r²SCAN by independent particles, moved to HSE06's gap, without excitons, local fields, phonons or spin–orbit coupling", "program": "dft", "known_error": "We have no test on magnets, and in our tests on 54 other crystals with direct gaps over 1.2 eV, it missed the refractive index measured below the gap by 3% on average."}, "notes": ["Spin–orbit coupling, which is left out, splits a partly filled f shell, and may change the gap and this spectrum markedly.", "The onsets share the error of HSE06's gap. We have no test on such magnets, and in our tests on four magnetic dioxides of actinides HSE06 missed the measured gap by 0.3 eV on average.", "Coordinates of k are in the reciprocal axes of the conventional cell.", "The remaining notes are on the crystal's structure and ground state.", "A partly filled 5f shell has several states in r²SCAN, and a calculation can end in one that is up to 0.1 eV per atom above the lowest, with another gap and another ranking of the magnetic orders.", "r²SCAN puts the filled 5f levels of plutonium too high and the empty ones too low, so the real gap may be much wider than r²SCAN's.", "r²SCAN can choose the wrong magnetic order, or give one to a crystal that really has none."], "caution": "Some of these results are doubtful; see the notes after them.", "structure": {"cell": {"a": 4.128, "b": 13.278, "c": 10.469}, "sites": [["Ag", "4c", 0, 0.4759, 0.25], ["Sr", "4c", 0, 0.7509, 0.25], ["Pu", "4a", 0, 0, 0], ["S", "4c", 0, 0.0888, 0.25], ["S", "8f", 0, 0.3609, 0.0607]], "relaxed_in": "r²SCAN", "starting_structure": "a calculated one from the Alexandria database"}, "values": {"refractive_index_at_long_wavelengths": 2.4, "electronic_permittivity": 5.74, "refractive_index_at_589_nm": 2.59, "refractive_index_at_589_nm_by_polarisation": {"along a": 2.73, "along b": 2.44, "along c": 2.57}, "birefringence_at_long_wavelengths": 0.157, "birefringence_at_589_nm": 0.289, "abbe_number": null, "onset_of_direct_absorption_at_1_per_μm_eV": 2.25, "onset_above_band_gap_eV": 0.43, "onset_of_direct_absorption_at_10_per_μm_eV": 3.78, "direct_absorption_at_589_nm_per_μm": 0.53, "efficiency_of_an_ideal_solar_cell_0.5_μm_thick_by_direct_absorption_percent": 14.8}, "ground_state": {"method": "r²SCAN", "program": "dft", "energy_above_hull_meV_per_atom": 20, "magnetic_order": "ferromagnetic", "kind_of_order_is_decided_in_this_method": false}, "notes_on_the_results": {"notes": ["Every transition is moved up by 1.36 eV, which makes the least direct gap 2.03 eV, as in HSE06. The band gap in HSE06 is 1.81 eV, and without phonons nothing is absorbed between the two.", "The transition across r²SCAN's least direct gap, at a point near k = (0.52, 0, 0), is forbidden or nearly so: its Kane energy 2|p|²/m is under 0.01 eV. No transition at that point up to 3.0 eV higher has a mean Kane energy of 1 eV.", "Some polarisation reaches 1 per μm at 2.13 eV, and at 2.43 eV all of them do, a spread of 0.30 eV. By axis, it is first reached at 2.13 eV along a, 2.40 eV along b and 2.43 eV along c. In between, the strongest absorption falls back to 1.2 per μm, at 2.20 eV.", "Up to 9 eV, the mean ε₂, smoothed by 0.1 eV, has a peak of 7.7 at 6.1 eV.", "Light of 589 nm lies above the direct gap, so the index there is the real part of a complex one, which we haven't tested and which can change fast with the wavelength. The mean index rises by 0.1508 from 656 to 486 nm, for an Abbe number of 10.5, which doesn't count, since the crystal absorbs at or near those wavelengths.", "Sunlight (AM1.5G) offers 19.3 mA/cm² above the band gap of 1.81 eV, of which a film 500 nm thick on a mirror, with no reflection at its front, absorbs 10.7 by direct transitions. With only the radiative loss of a perfect absorber with that gap, a film's efficiency would be 14.8%. That is as uncertain as the absorption near the edge.", "The shift exceeds the gap that it corrects, so the strength of the absorption near the edge is uncertain. Where that absorption is strong, the index is uncertain too, even at long wavelengths. In a magnet one shift for all transitions is crude, and those within an ion's own shell, which colour many such crystals, are missing. With Pu, spin–orbit coupling could lower the edge by anything from almost nothing to about 1.2 eV, and no value from this spectrum is corrected for that. If p, d or f levels of Pu form a band edge, spin–orbit coupling mixes them, which can brighten a weak or forbidden transition, though not one that parity forbids, and can shrink the spread between polarisations. r²SCAN misplaces the f levels of Pu, so the transitions from or to them are unreliable.", "The remaining notes are on the crystal's structure and ground state.", "The ground state's moments on plutonium are the spins alone, without the orbital moments that spin–orbit coupling brings. The real moments on plutonium, and their order, may be quite different, or they may vanish.", "The magnetic order is undecided, since the lowest states are too close to rank with confidence.", "The gap depends on the order: in r²SCAN and on the same k-points, another state, with opposed spins and no net moment, has a gap that is 0.11 eV wider.", "The magnetic order is in doubt, since the runs that ranked the orders may have filled the orbitals differently."]}, "run_times": {"this_property": ["HSE06 single point with band energies, 2 runs (12 atoms, 24 k-points, bands at 7 k-points, spin-polarised): 6.0 to 7.6 min each on 16 vCPUs (Intel Xeon).", "PBEsol+U single point, 2 runs (12 atoms, 12 k-points, spin-polarised): 27 to 35 s each on 4 vCPUs (Intel Xeon).", "PBEsol+U search for the lowest filling of the orbitals (12 atoms, 12 k-points, spin-polarised, light settings): 1.9 min on 4 vCPUs (Intel Xeon).", "r²SCAN single point with independent-particle optics, 2 runs (12 atoms, 144 k-points, spin-polarised): 48 s (1 k-point for the optics, 53 empty bands) and 7.0 min (88 empty bands, k·p interpolation between the k-points) on 16 vCPUs (Intel Xeon).", "Together these used 5.9 vCPU-hours."]}}